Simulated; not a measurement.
{"formula": "AgMnSnTe3", "space_group": "P2_1/m", "property": "plasma frequency and Fermi velocity", "method": {"name": "r²SCAN+rVV10", "program": "The DFT code and BoltzTraP2 26.3.1", "known_error": "In our tests on 28 metals, its plasma frequencies missed the measured ones by 13% in the median and were mostly too high, most of all in the magnets Fe and FeSn, at 1.7 and 2.6 times the measured."}, "notes": ["BoltzTraP2 interpolated the bands from 462 irreducible k-points. The sums over the Fermi surface are at 300 K, without spin–orbit coupling. The plasma frequency is Drude's, unscreened. All electrons are taken to have one mean free path λ, which isn't calculated. Correlations that make electrons heavier are left out.", "These are the figures of the magnetic order that is given, and can change much with that order.", "The remaining notes are on the crystal's structure and ground state.", "A non-collinear magnetic order, of which none was calculated, may be lower.", "r²SCAN+rVV10 can give a metal moments that are too large, or that the real one lacks, and can choose the wrong order."], "structure": {"cell": {"a": 7.851, "b": 4.052, "c": 10.841, "beta": 107.08}, "sites": [["Ag", "2e", 0.0906, 0.25, 0.0993], ["Mn", "2e", 0.6993, 0.25, 0.632], ["Sn", "2e", 0.3103, 0.25, 0.8118], ["Te", "2e", 0.0604, 0.25, 0.3465], ["Te", "2e", 0.5444, 0.25, 0.3615], ["Te", "2e", 0.7033, 0.25, 0.9766]], "relaxed_in": "r²SCAN+rVV10", "starting_structure": "a calculated one from the Alexandria database"}, "values": {"plasma_frequency_eV": 2.01, "rms_fermi_velocity_1e5_m_per_s": 4.14, "resistivity_times_mean_free_path_1e-16_ohm_m2": 56.2, "lowest_plasma_frequency_eV": 1.28, "highest_plasma_frequency_eV": 2.4, "resistivity_times_mean_free_path_along_best_axis_1e-16_ohm_m2": 43.0, "resistivity_times_mean_free_path_along_worst_axis_1e-16_ohm_m2": 107, "spin_polarisation_of_current_percent": 71}, "ground_state": {"method": "r²SCAN+rVV10", "program": "dft", "energy_above_hull_meV_per_atom": 87, "magnetic_order": "ferromagnetic"}, "notes_on_the_results": {"notes": ["The plasma frequency is 2.40 eV along b, 2.16 at 2° from a and 1.28 at 2° from the normal to the ab plane, with a root mean square of 2.01.", "The resistivity times λ is 43.0 × 10⁻¹⁶ Ω m² along b, 48.2 at 3° from a and 107 at 3° from the normal to the ab plane, with a harmonic mean of 56.2.", "The mean plasma frequency is 1.86 eV for the majority spin and 0.76 eV for the minority spin, which add in squares. In these sums the two spins have 0.18 and 0.06 states per eV and atom, with root-mean-square velocities of 4.44 and 3.12 × 10⁵ m/s. With one relaxation time, the current's spin polarisation is 71%, in favour of the majority spin."]}, "run_times": {"this_property": ["r²SCAN+rVV10 single point with band energies, 5 runs (12 atoms, 280 k-points, spin-polarised): from 45 s (bands at 72 k-points) to 2.2 min (bands at 320 k-points) on 16 vCPUs, summing to 7.6 min.", "BoltzTraP2, band interpolation and Boltzmann transport, 3 runs (12 atoms, 10 bands): from 3 s (72 irreducible k-points) to 3 s (462 irreducible k-points) on 4 vCPUs (AMD EPYC), summing to 9 s.", "Together these used 2.0 vCPU-hours."]}}